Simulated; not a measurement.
{"film": "amorphous Ga₂O₃", "defect": "an added H₂ molecule", "method": "Plane-wave PAW DFT in our DFT code, at the one k-point (¼, ¼, ¼) and at the film's own fixed lattice. r²SCAN found the structures, with the middle of a smooth cutoff at 330 eV in the searches and then at 540 eV. HSE06, DD-PBE0 and HISS are single points at those structures, at 510 eV. DD-PBE0 has 1/ε∞ = 0.307 of exact exchange, by the film's calculated ε∞, and HISS is a double range-separated hybrid. An even number of electrons was relaxed without spin, and then tested for a lower magnetic state in r²SCAN, but in the hybrids only at saddles with a narrow gap. \"HSE06, relaxed\" is no single point, but has each structure converged again in HSE06. At each charge DFT relaxed starting structures about the site, and for a full shell that stayed there a learned potential proposed more. The lowest form at the site was taken, which needn't be the lowest in the cell. Where hops were searched, it then settled, step by step, into any lower minimum that it reaches with its electrons kept, either over less than 0.2 eV or, if that minimum is no hop away, by a way no higher than its lowest hop. Values are for the settled form unless they say otherwise. Only intact H₂ was searched, and a split pair may lie lower. Its turning is treated as a harmonic vibration, which is crude in a wide void. A formation energy has the Fermi level at the conduction edge, counts O from ½O₂ and H from ½H₂ at rest, and has Kumagai and Oba's correction for a charge's images. A level (q/q′) is the Fermi level at which those charges tie. Levels are counted from the same method's conduction edge in the perfect cell, with its atoms at rest, so a negative one is in the gap and a positive one in the band. A hop moves an O or H by over 1.5 Å to another site, or changes what an H is bonded to. It keeps any trapped electrons at every minimum and saddle on its way, and in r²SCAN has a barrier back of at least 0.15 eV. Its barrier is r²SCAN's highest saddle over the start, with no zero-point energy or correction for images. Where it has several, those within 0.1 eV of that one were tested too, and some lower ones, as where its prefactor is large. Its rate adds the waiting time over any of them that lengthens the wait by a quarter or more in some method. An untested one may still be the slowest. A rate is along that one way, and counts no time in any minimum but the start. A hop's end may fall further. A single hop may be undone, so these aren't the activation energies of diffusion. Rates are from harmonic transition-state theory with quantum modes and no thermal expansion, times Skodje and Truhlar's tunnelling factor for a parabolic barrier. A prefactor is one saddle's rate divided by exp(−barrier/kT), so it includes the zero-point energy, which the barrier leaves out. Every method's rate has r²SCAN's prefactor, in which any other mode within 15 cm⁻¹ of zero counts as 15. A site that has no such form, as one that traps nothing, has no value. A hop is a site's lowest of its sort in r²SCAN, even where the defect would sooner ionise. A site has no value where none of that sort was converged, and may have none where its search suggests a lower one, so those that have one needn't be typical. Nor has it one in a method in which the hop is shallow, with a filled level at its start or a counted saddle over the conduction edge or within 0.3 eV of it. Two sites of a cell that give the same values, as where they lead to one form, count once. Each quantity is over the sites that have it in all the methods shown, and a method that lacks over a fifth of its sites isn't shown. Sites are grouped by the metals about the vacant site, the hydroxyl's O or the hydride, and for a level about the O that was taken out.", "film's_making": "The film is modelled by 8 cubic, periodic and stoichiometric cells of 180 atoms, with no surface and no hydrogen of their own. A learned potential cooled each from a melt, at 10 K/ps from 1,900 to 700 K, at no pressure. r²SCAN relaxed the cells to zero pressure, though a cube keeps a shear stress of about 1 GPa, and aged them: it put a vacancy (neutral, and +2) or a proton at each O, or a hydride beside each metal atom, relaxed, undid that and relaxed again, and kept any form that was over 0.04 eV lower with no O–O or metal–metal bond. A wider search can still find lower ones. A sputtered or ALD film isn't made so, and its structure may differ.", "known_errors": {"levels": "At 34 sites r²SCAN's search was repeated with twice the effort and another seed. Of their 60 forms, 49 kept their energy within 0.05 eV. Seven came out lower, by up to 0.4 eV (about 30% of r²SCAN's gap), and four higher, by up to 0.75. Forms in five compositions were relaxed again in cells eight times as large, in r²SCAN at the lower cutoff and with no new search. Some bare vacancies then gave their electrons to the band, and fell by 0.4 to 1.5 eV (30% of r²SCAN's gap or more), so the small cell can hold forms that a film wouldn't. They were all three neutral ones whose filled level lay within 0.3 eV of the conduction edge, three of 13 from there to 0.7, and seven of nine at +1 within 0.6, but none of 13 deeper forms. With electrons kept at the defect, 39 levels moved by 0.05 eV (root mean square; 4% of that gap), and 81 formation energies by 0.06, but 20 others, in which more than five atoms move over 0.5 Å, by 0.18 (15%). At the same structures, 16 r²SCAN levels differed in VASP by 0.04 eV, and 40 formation energies by 0.07 (root mean squares; 3 and 5% of the gap). From each method's conduction edge, 29 levels lay on average 0.57 eV higher in r²SCAN than in the RPA with G₀W₀'s edge, and 0.40 higher in HSE06 (19 and 14% of G₀W₀'s gap). DD-PBE0's and HISS's differed from the RPA's by 2 and 5% of it (root mean squares), though their gaps are 17% wider.", "hops": "At 34 sites r²SCAN's search was repeated with twice the effort and another seed. Of their 50 lowest barriers, 37 stayed within 0.05 eV. The rest moved by a median of 24%, and three several-fold, mostly as the defect began in another form. At the full cutoff and with opposite finite differences, 12 hops' r²SCAN prefactors moved by 0.08 of a decade (root mean square; 20%), but the harmonic approximation itself wasn't tested. Converged again in cells eight times as large, in r²SCAN at the lower cutoff, 61 barriers moved by 0.10 eV (root mean square; 12% of their mean), and most where the defect rearranges the film widely. Nine more had saddles whose filled level lay over r²SCAN's conduction edge or within 0.3 eV of it, and at least four of those ionised. Even with their electrons kept at the defect, the nine fell by 25% on average (17% in HSE06 at those structures), and two by over 75%. At the same structures, 31 r²SCAN barriers differed in VASP by 0.05 eV (root mean square; 6%). Against the RPA at the same structures, 36 barriers of defects with H were on average 12% lower in r²SCAN, and 7 to 8% in HSE06 and DD-PBE0, while HISS's scattered by 12%. For 24 of bare vacancies, the root mean square difference was 5% in HSE06 and DD-PBE0, 10% in r²SCAN and 14% in HISS."}, "lab_check": {"levels": "We found no measured energy of H₂ in such a film, so that is unchecked. In crystalline ZnO, r²SCAN's harmonic H–H stretch was 1.4% under the one that measured lines imply.", "hops": "We found no measured barrier or rate that is known to be this defect's, so these values are unchecked. Models of films' anneals and transistors' drift that were built on like calculations have missed their tests against measurements."}, "density_g/cm³": 5.26, "sites": "8 in 8 cells, each chosen beside its cell's widest void", "mean_gap_eV": {"r²SCAN": 2.41, "HSE06": 3.57, "DD-PBE0": 4.87, "HISS": 4.62, "HSE06, relaxed": 3.6}, "the formation energy at charge 0, where H₂ stays whole, in eV": {"sites": 8, "mean": {"r²SCAN": 0.12, "HSE06": 0.22, "DD-PBE0": 0.2, "HISS": 0.17, "HSE06, relaxed": 0.22}, "standard_deviation": {"r²SCAN": 0.14, "HSE06": 0.15, "DD-PBE0": 0.15, "HISS": 0.15, "HSE06, relaxed": 0.15}, "least": {"r²SCAN": -0.04, "HSE06": 0.02, "DD-PBE0": 0.02, "HISS": 0.0, "HSE06, relaxed": 0.02}, "most": {"r²SCAN": 0.38, "HSE06": 0.48, "DD-PBE0": 0.45, "HISS": 0.4, "HSE06, relaxed": 0.48}}, "the barrier of the lowest hop found at charge 0 (from H₂ to one H on metal and a hydroxyl), in eV": {"sites": 8, "mean": {"r²SCAN": 0.89, "HSE06": 0.89, "DD-PBE0": 0.91, "HISS": 0.97, "HSE06, relaxed": 0.9}, "standard_deviation": {"r²SCAN": 0.33, "HSE06": 0.33, "DD-PBE0": 0.34, "HISS": 0.36, "HSE06, relaxed": 0.33}, "least": {"r²SCAN": 0.4, "HSE06": 0.44, "DD-PBE0": 0.43, "HISS": 0.43, "HSE06, relaxed": 0.44}, "most": {"r²SCAN": 1.23, "HSE06": 1.29, "DD-PBE0": 1.31, "HISS": 1.34, "HSE06, relaxed": 1.29}}, "log10 of the rate per second of the lowest hop found at charge 0 (from H₂ to one H on metal and a hydroxyl), at 100 °C": {"sites": 8, "mean": {"r²SCAN": 0.4, "HSE06": 0.3, "DD-PBE0": 0.1, "HISS": -0.7, "HSE06, relaxed": 0.3}, "standard_deviation": {"r²SCAN": 4.3, "HSE06": 4.4, "DD-PBE0": 4.5, "HISS": 4.7, "HSE06, relaxed": 4.4}}, "log10 of the rate per second of the lowest hop found at charge 0 (from H₂ to one H on metal and a hydroxyl), at 250 °C": {"sites": 8, "mean": {"r²SCAN": 3.7, "HSE06": 3.6, "DD-PBE0": 3.5, "HISS": 3.0, "HSE06, relaxed": 3.6}, "standard_deviation": {"r²SCAN": 3.1, "HSE06": 3.2, "DD-PBE0": 3.2, "HISS": 3.4, "HSE06, relaxed": 3.1}}, "log10 of the rate per second of the lowest hop found at charge 0 (from H₂ to one H on metal and a hydroxyl), at 400 °C": {"sites": 8, "mean": {"r²SCAN": 5.5, "HSE06": 5.5, "DD-PBE0": 5.3, "HISS": 4.9, "HSE06, relaxed": 5.4}, "standard_deviation": {"r²SCAN": 2.4, "HSE06": 2.5, "DD-PBE0": 2.5, "HISS": 2.6, "HSE06, relaxed": 2.4}}, "the barrier of the lowest hop found at charge 0 (H₂ moves to another place), in eV": {"sites": 8, "mean": {"r²SCAN": 1.4, "HSE06": 1.38, "DD-PBE0": 1.38, "HISS": 1.4, "HSE06, relaxed": 1.39}, "standard_deviation": {"r²SCAN": 0.24, "HSE06": 0.22, "DD-PBE0": 0.21, "HISS": 0.21, "HSE06, relaxed": 0.23}, "least": {"r²SCAN": 1.04, "HSE06": 1.03, "DD-PBE0": 1.03, "HISS": 1.09, "HSE06, relaxed": 1.03}, "most": {"r²SCAN": 1.87, "HSE06": 1.81, "DD-PBE0": 1.79, "HISS": 1.85, "HSE06, relaxed": 1.84}}, "log10 of the rate per second of the lowest hop found at charge 0 (H₂ moves to another place), at 100 °C": {"sites": 8, "mean": {"r²SCAN": -7.7, "HSE06": -7.5, "DD-PBE0": -7.4, "HISS": -7.8, "HSE06, relaxed": -7.6}, "standard_deviation": {"r²SCAN": 3.8, "HSE06": 3.6, "DD-PBE0": 3.5, "HISS": 3.4, "HSE06, relaxed": 3.7}}, "log10 of the rate per second of the lowest hop found at charge 0 (H₂ moves to another place), at 250 °C": {"sites": 8, "mean": {"r²SCAN": -2.1, "HSE06": -2.0, "DD-PBE0": -1.9, "HISS": -2.2, "HSE06, relaxed": -2.0}, "standard_deviation": {"r²SCAN": 2.9, "HSE06": 2.8, "DD-PBE0": 2.7, "HISS": 2.6, "HSE06, relaxed": 2.8}}, "log10 of the rate per second of the lowest hop found at charge 0 (H₂ moves to another place), at 400 °C": {"sites": 8, "mean": {"r²SCAN": 0.9, "HSE06": 1.1, "DD-PBE0": 1.1, "HISS": 0.9, "HSE06, relaxed": 1.0}, "standard_deviation": {"r²SCAN": 2.4, "HSE06": 2.3, "DD-PBE0": 2.2, "HISS": 2.2, "HSE06, relaxed": 2.3}}}